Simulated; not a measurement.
{"material": "amorphous Ga₂Ti₂O₇ on monolayer WS₂", "family": "amorphous insulators on monolayer channels", "design": {"channel": "WS2", "host": "Ga", "guest": "Ti", "share": 0.5, "nitrogen": 0}, "what": "one periodic stack of amorphous Ga₂Ti₂O₇ and monolayer WS₂, with two interfaces", "formula": "Ga22Ti22W12H8O81S24", "method": "A stack is periodic, with one perfect trigonal prismatic sheet of 12 formula units between the two faces of a film of the insulator. The film was melted and quenched alone by the learned potential PET-MAD, with every mass set to 25 u, and four hydrogens on each face, which extra anions balance (two H₂O in an oxide). Restraints kept it within 21 Å, the anions apart, and each hydrogen on an anion near its face. That potential, with D3's dispersion, laid the sheet on the film and set the stack's height. Then r²SCAN+rVV10 relaxed its atoms for up to about eight steps at Γ, and r²SCAN at one other k-point lined up the sheet and the film's middle by the potentials at their atoms. The insulator's edges are medians over 6 cells of the glass alone, which PET-MAD quenched and r²SCAN relaxed. They are from PBE0 with 1/ε∞ of exact exchange, in one snapshot of PET-MAD's zero-point and 300 K vibrations. The sheet is cut from the 2H crystal, as r²SCAN+rVV10 relaxes that. Its edges are the free sheet's in HSE06, each moved as spin–orbit coupling moves r²SCAN's. The code is our DFT code, but for the crystal, the spin–orbit shifts and the glass's ε∞, which are VASP's.", "check_against_measurements": {"summary": "This method failed its check, against 20 barriers for holes by photoemission on MoS₂ and WS₂ of one or more layers. A change of insulator was 1.31 eV off (root mean square), where 0.5 was allowed and predicting no change gives 1.28. The values were 1.0 eV off, and the worst, one each of TiO₂ and ZnO, 2.5 eV. Three changes of channel on silica were 0.95 eV off, against 0.57. Six conduction edges by internal photoemission were from 0.4 eV too low to 1.4 eV too high. These figures are from before hydrogen was tethered to the anions in the melt. The channel's gap, which the barrier for electrons subtracts, is unchecked, as are the density, the permittivity and the bonds.", "properties": {}}, "caveats": ["The barriers rest on the dipoles of the film's faces, which the potential and the assumed amount of hydrogen set, and the standard errors leave that out. The potential feels no long-range field, and nothing keeps a film unpolarised. So a stack's barriers are for the film's middle, between faces whose own can differ by 2 eV. An insulator that is grown on a sheet may meet it quite differently, and its screening of the sheet's gap isn't included.", "A stack has a gap if r²SCAN gives it over 0.3 eV at its one k-point. The others are averaged in, and the mean is unsound if they are the majority.", "By our own rule, a cell is partly crystallised if its cations' strongest Bragg peak is over half a perfect crystal's. Glassy ones have 0.15 to 0.4 of it, and some lie between.", "The hybrid's gaps of these glasses can miss those of real films by about 2 eV either way. Silica's is 9.9 eV against a measured 8.9 (Afanas'ev and Stesmans, 2000).", "The quick quench leaves defects in some films, such as molecules of water, or silicon with under four anions."], "this_stack": {"electron_barrier_ev": 0.253, "hole_barrier_ev": 3.019, "r2scan_gap_at_one_k_point_ev": 1.394}, "mean_of_all_stacks": {"electron_barrier_ev": 0.601, "hole_barrier_ev": 2.67, "percent_with_a_gap": 100.0}, "partly_crystallised": false, "strongest_bragg_peak_of_the_cations": 0.197, "closest_pair_across_without_hydrogen": {"atoms": "S–O", "angstrom": 2.91}, "hydrogens_on_no_anion": 0, "oxygens_with_two_or_more_hydrogens": 0, "quench_ps": 14.7, "structure_from_learned_potential": {"lattice_angstrom": [[10.97, 0.0, 0.0], [-5.485, 9.5, 0.0], [0.0, 0.0, 24.92]], "sites_fractional": [["W", 0.1626, 0.6962, 0.0638], ["S", 0.8282, 0.3614, 0.0024], ["S", 0.8295, 0.3634, 0.127], ["W", 0.3285, 0.0277, 0.0651], ["S", 0.9947, 0.695, 0.0016], ["S", 0.9959, 0.6944, 0.1272], ["W", 0.1625, 0.195, 0.0653], ["S", 0.8285, 0.8619, 0.0028], ["S", 0.83, 0.8624, 0.1283], ["W", 0.3293, 0.5285, 0.0649], ["S", 0.9955, 0.1941, 0.0027], ["S", 0.9964, 0.1968, 0.1275], ["W", 0.4955, 0.8614, 0.0659], ["S", 0.1627, 0.5277, 0.0016], ["S", 0.1621, 0.5306, 0.1258], ["W", 0.4956, 0.3617, 0.0652], ["S", 0.1622, 0.0286, 0.0024], ["S", 0.1622, 0.0287, 0.1279], ["W", 0.6626, 0.6951, 0.0658], ["S", 0.329, 0.3614, 0.0024], ["S", 0.3288, 0.3621, 0.1277], ["W", 0.8289, 0.0282, 0.0657], ["S", 0.4966, 0.6956, 0.0029], ["S", 0.4946, 0.6938, 0.1283], ["W", 0.6622, 0.1946, 0.0654], ["S", 0.3312, 0.8629, 0.0021], ["S", 0.3276, 0.8609, 0.1278], ["W", 0.8287, 0.5289, 0.0645], ["S", 0.4962, 0.1949, 0.0026], ["S", 0.4955, 0.1952, 0.1278], ["W", 0.9957, 0.8616, 0.065], ["S", 0.6616, 0.5289, 0.0027], ["S", 0.6625, 0.5276, 0.128], ["W", 0.9954, 0.3619, 0.0646], ["S", 0.6619, 0.0272, 0.0035], ["S", 0.6629, 0.0293, 0.1287], ["Ga", 0.0515, 0.4538, 0.3682], ["Ti", 0.8048, 0.7901, 0.5228], ["O", 0.1513, 0.3807, 0.334], ["Ti", 0.5793, 0.2384, 0.7164], ["O", 0.2173, 0.2489, 0.7479], ["Ga", 0.7794, 0.1606, 0.3777], ["O", 0.3517, 0.1166, 0.5743], ["O", 0.8174, 0.1896, 0.5269], ["O", 0.6107, 0.3515, 0.7727], ["O", 0.6684, 0.1992, 0.3306], ["Ti", 0.8342, 0.1594, 0.7182], ["O", 0.2297, 0.2749, 0.4491], ["O", 0.0089, 0.5963, 0.7441], ["Ga", 0.2519, 0.0223, 0.3831], ["Ti", 0.2619, 0.1805, 0.5049], ["O", 0.3898, 0.9154, 0.6425], ["O", 0.1582, 0.7132, 0.8273], ["O", 0.6753, 0.6986, 0.3779], ["O", 0.2646, 0.5245, 0.773], ["O", 0.4922, 0.7848, 0.4355], ["O", 0.0889, 0.0935, 0.5285], ["O", 0.1617, 0.4199, 0.2248], ["O", 0.8644, 0.5902, 0.8403], ["O", 0.6615, 0.109, 0.4381], ["O", 0.6121, 0.3347, 0.4139], ["O", 0.5862, 0.3005, 0.5135], ["O", 0.5058, 0.0588, 0.7394], ["O", 0.7332, 0.894, 0.4821], ["Ti", 0.669, 0.8506, 0.4073], ["O", 0.6439, 0.9576, 0.3551], ["O", 0.0928, 0.8532, 0.399], ["O", 0.1564, 0.1779, 0.6367], ["Ti", 0.9182, 0.4855, 0.6809], ["O", 0.5507, 0.811, 0.7601], ["Ga", 0.0582, 0.0693, 0.7793], ["O", 0.8772, 0.9479, 0.3935], ["Ti", 0.5001, 0.9036, 0.7097], ["Ti", 0.0183, 0.2906, 0.2668], ["O", 0.7434, 0.7612, 0.6802], ["Ti", 0.8918, 0.7917, 0.3788], ["O", 0.4936, 0.7429, 0.6591], ["O", 0.0764, 0.6438, 0.6352], ["Ga", 0.2554, 0.3314, 0.3773], ["O", 0.4755, 0.9508, 0.2576], ["O", 0.6164, 0.1807, 0.6068], ["O", 0.3947, 0.5996, 0.5252], ["O", 0.4876, 0.0088, 0.5091], ["O", 0.0043, 0.3526, 0.7159], ["O", 0.2978, 0.7461, 0.7188], ["Ga", 0.7234, 0.4899, 0.4579], ["Ti", 0.5299, 0.1664, 0.4636], ["O", 0.9273, 0.794, 0.4772], ["O", 0.3499, 0.3526, 0.5367], ["Ga", 0.5432, 0.3062, 0.3443], ["O", 0.2882, 0.513, 0.4204], ["O", 0.4174, 0.6694, 0.3325], ["O", 0.6556, 0.3866, 0.8898], ["Ti", 0.5008, 0.9965, 0.3274], ["O", 0.1694, 0.1285, 0.3572], ["O", 0.7626, 0.2866, 0.6937], ["O", 0.6542, 0.3925, 0.2822], ["O", 0.6628, 0.596, 0.4944], ["Ga", 0.1107, 0.5396, 0.7897], ["O", 0.8851, 0.4295, 0.6009], ["Ga", 0.5286, 0.5913, 0.3277], ["O", 0.6158, 0.9451, 0.5762], ["Ti", 0.9865, 0.6098, 0.5661], ["Ga", 0.7346, 0.6233, 0.6316], ["Ti", 0.0363, 0.6977, 0.4477], ["O", 0.9371, 0.855, 0.3114], ["O", 0.2427, 0.4588, 0.6608], ["O", 0.4472, 0.234, 0.6704], ["O", 0.0964, 0.4238, 0.517], ["Ti", 0.9957, 0.0502, 0.3218], ["O", 0.9621, 0.0948, 0.7216], ["Ti", 0.2614, 0.4501, 0.4921], ["Ti", 0.1191, 0.2827, 0.6889], ["O", 0.8857, 0.5006, 0.4934], ["O", 0.7051, 0.6577, 0.7964], ["O", 0.1537, 0.9332, 0.675], ["O", 0.116, 0.7235, 0.5152], ["O", 0.8607, 0.6092, 0.4051], ["O", 0.1313, 0.6234, 0.406], ["O", 0.4575, 0.4272, 0.8372], ["Ti", 0.641, 0.4726, 0.8277], ["O", 0.8757, 0.6858, 0.5772], ["O", 0.4381, 0.4024, 0.3473], ["O", 0.6276, 0.6053, 0.2669], ["O", 0.3526, 0.8737, 0.368], ["O", 0.4758, 0.5381, 0.7275], ["Ga", 0.4716, 0.0041, 0.5819], ["Ga", 0.7851, 0.3313, 0.2787], ["O", 0.4117, 0.1154, 0.3398], ["Ti", 0.3435, 0.6978, 0.3921], ["Ga", 0.0041, 0.1044, 0.5898], ["O", 0.9983, 0.4092, 0.8379], ["O", 0.8502, 0.2491, 0.2329], ["O", 0.0451, 0.137, 0.2574], ["Ga", 0.6652, 0.0115, 0.5043], ["O", 0.9628, 0.4421, 0.3051], ["O", 0.5784, 0.4636, 0.6019], ["O", 0.6464, 0.7069, 0.5817], ["Ga", 0.8038, 0.2377, 0.5976], ["Ga", 0.5156, 0.5389, 0.5465], ["O", 0.0224, 0.1471, 0.8377], ["O", 0.8543, 0.928, 0.5851], ["O", 0.9204, 0.3215, 0.4147], ["Ga", 0.9244, 0.3505, 0.4869], ["Ti", 0.9095, 0.2211, 0.8438], ["O", 0.8015, 0.173, 0.9041], ["Ga", 0.0019, 0.727, 0.7964], ["Ga", 0.3483, 0.4127, 0.7819], ["Ga", 0.5291, 0.2834, 0.589], ["O", 0.6873, 0.0001, 0.6797], ["Ti", 0.6378, 0.7089, 0.7427], ["Ga", 0.2073, 0.805, 0.6693], ["O", 0.9356, 0.202, 0.6292], ["O", 0.7923, 0.5369, 0.6812], ["O", 0.3364, 0.1, 0.4506], ["Ga", 0.2703, 0.0981, 0.6445], ["Ti", 0.352, 0.6069, 0.7012], ["O", 0.7861, 0.1456, 0.7861], ["O", 0.0509, 0.9052, 0.7884], ["O", 0.9081, 0.1561, 0.3317], ["Ti", 0.676, 0.8612, 0.6239], ["H", 0.5473, 0.9811, 0.2303], ["H", 0.2034, 0.5192, 0.2312], ["H", 0.7128, 0.6957, 0.2649], ["H", 0.6573, 0.4834, 0.2704], ["H", 0.9005, 0.5346, 0.857], ["H", 0.568, 0.3275, 0.9081], ["H", 0.7502, 0.2227, 0.9093], ["H", 0.2471, 0.7888, 0.8147]]}, "structure_after_r2scan": {"lattice_angstrom": [[10.97, 0.0, 0.0], [-5.485, 9.5, 0.0], [0.0, 0.0, 24.92]], "sites_fractional": [["W", 0.1681, 0.7376, 0.0691], ["S", 0.8351, 0.403, 0.0069], ["S", 0.8356, 0.4057, 0.1327], ["W", 0.3347, 0.0704, 0.0698], ["S", 0.0015, 0.738, 0.0062], ["S", 0.0016, 0.7373, 0.1323], ["W", 0.1693, 0.2375, 0.0698], ["S", 0.8347, 0.9048, 0.0069], ["S", 0.8353, 0.9038, 0.1331], ["W", 0.3348, 0.5704, 0.07], ["S", 0.0021, 0.2369, 0.0072], ["S", 0.0033, 0.2377, 0.1324], ["W", 0.5006, 0.9033, 0.0705], ["S", 0.1684, 0.5702, 0.0066], ["S", 0.1683, 0.5725, 0.1322], ["W", 0.5021, 0.4046, 0.0696], ["S", 0.1686, 0.0708, 0.0067], ["S", 0.1684, 0.0704, 0.1328], ["W", 0.6685, 0.7376, 0.0699], ["S", 0.3353, 0.4044, 0.0067], ["S", 0.336, 0.4041, 0.1328], ["W", 0.8351, 0.0707, 0.0704], ["S", 0.5015, 0.7376, 0.0072], ["S", 0.5014, 0.7364, 0.1333], ["W", 0.6684, 0.2373, 0.0704], ["S", 0.3358, 0.9044, 0.0067], ["S", 0.333, 0.9033, 0.1328], ["W", 0.8352, 0.571, 0.0691], ["S", 0.5021, 0.2372, 0.0071], ["S", 0.5012, 0.2376, 0.133], ["W", 0.0017, 0.9043, 0.0696], ["S", 0.6683, 0.5715, 0.0065], ["S", 0.6693, 0.5707, 0.1324], ["W", 0.0021, 0.4041, 0.07], ["S", 0.6669, 0.0692, 0.0082], ["S", 0.6676, 0.0701, 0.1335], ["Ga", 0.079, 0.4424, 0.3748], ["Ti", 0.7999, 0.7758, 0.522], ["O", 0.1634, 0.36, 0.3341], ["Ti", 0.5749, 0.2261, 0.7141], ["O", 0.2096, 0.2361, 0.7444], ["Ga", 0.7912, 0.1561, 0.3774], ["O", 0.3431, 0.1001, 0.5718], ["O", 0.8139, 0.1726, 0.528], ["O", 0.6047, 0.3374, 0.7704], ["O", 0.6802, 0.1945, 0.3297], ["Ti", 0.8271, 0.1471, 0.7184], ["O", 0.2495, 0.2804, 0.4457], ["O", 0.0125, 0.5909, 0.7413], ["Ga", 0.2589, 0.9943, 0.38], ["Ti", 0.2644, 0.1707, 0.5031], ["O", 0.3841, 0.8982, 0.6401], ["O", 0.1503, 0.7029, 0.8279], ["O", 0.6679, 0.6859, 0.3738], ["O", 0.2624, 0.5145, 0.7711], ["O", 0.4904, 0.7763, 0.4338], ["O", 0.0877, 0.0894, 0.5228], ["O", 0.1709, 0.4269, 0.2296], ["O", 0.8569, 0.5736, 0.8346], ["O", 0.6666, 0.1016, 0.4367], ["O", 0.6171, 0.3232, 0.4135], ["O", 0.5744, 0.2838, 0.5119], ["O", 0.5027, 0.0466, 0.7367], ["O", 0.7313, 0.881, 0.48], ["Ti", 0.6686, 0.8389, 0.4049], ["O", 0.6446, 0.9483, 0.3537], ["O", 0.0835, 0.8413, 0.3986], ["O", 0.1496, 0.1605, 0.6334], ["Ti", 0.9167, 0.4726, 0.6796], ["O", 0.5483, 0.8007, 0.7589], ["Ga", 0.0538, 0.0605, 0.778], ["O", 0.8735, 0.9299, 0.3914], ["Ti", 0.4962, 0.8898, 0.7082], ["Ti", 0.0273, 0.2876, 0.2677], ["O", 0.74, 0.7471, 0.6785], ["Ti", 0.888, 0.7772, 0.374], ["O", 0.4919, 0.7294, 0.6584], ["O", 0.0719, 0.6293, 0.6341], ["Ga", 0.2559, 0.2908, 0.3721], ["O", 0.4914, 0.9567, 0.2564], ["O", 0.6089, 0.1629, 0.604], ["O", 0.3957, 0.5877, 0.5217], ["O", 0.4859, 0.996, 0.5063], ["O", 0.9964, 0.3392, 0.7127], ["O", 0.2953, 0.7321, 0.7172], ["Ga", 0.7209, 0.476, 0.4582], ["Ti", 0.5279, 0.1536, 0.4611], ["O", 0.9272, 0.7827, 0.48], ["O", 0.346, 0.3391, 0.5372], ["Ga", 0.5532, 0.3046, 0.3439], ["O", 0.2572, 0.5119, 0.4218], ["O", 0.4053, 0.6577, 0.3325], ["O", 0.6532, 0.3796, 0.8883], ["Ti", 0.5151, 0.0013, 0.3254], ["O", 0.1708, 0.0992, 0.3537], ["O", 0.7557, 0.2704, 0.6899], ["O", 0.676, 0.4025, 0.2868], ["O", 0.6592, 0.5824, 0.4933], ["Ga", 0.1138, 0.5369, 0.7884], ["O", 0.8823, 0.4146, 0.6005], ["Ga", 0.516, 0.5781, 0.3261], ["O", 0.609, 0.9263, 0.5737], ["Ti", 0.9829, 0.595, 0.5647], ["Ga", 0.7312, 0.6075, 0.6312], ["Ti", 0.0301, 0.6848, 0.4458], ["O", 0.936, 0.8405, 0.307], ["O", 0.2351, 0.4432, 0.6588], ["O", 0.4414, 0.2193, 0.6674], ["O", 0.0938, 0.4054, 0.52], ["Ti", 0.9969, 0.0347, 0.3166], ["O", 0.9545, 0.082, 0.7207], ["Ti", 0.2571, 0.4403, 0.4897], ["Ti", 0.1077, 0.2649, 0.6844], ["O", 0.8805, 0.482, 0.493], ["O", 0.6966, 0.6447, 0.7946], ["O", 0.1516, 0.9195, 0.6752], ["O", 0.1114, 0.7047, 0.514], ["O", 0.8543, 0.5979, 0.4055], ["O", 0.1264, 0.6263, 0.4013], ["O", 0.4509, 0.413, 0.8342], ["Ti", 0.6337, 0.4592, 0.8259], ["O", 0.8716, 0.6702, 0.577], ["O", 0.4427, 0.3922, 0.348], ["O", 0.5938, 0.5768, 0.2619], ["O", 0.3535, 0.8792, 0.3688], ["O", 0.4695, 0.5236, 0.7253], ["Ga", 0.4672, 0.9855, 0.5793], ["Ga", 0.8034, 0.3374, 0.2807], ["O", 0.4244, 0.1154, 0.3389], ["Ti", 0.3397, 0.7, 0.3915], ["Ga", 0.0011, 0.0945, 0.5845], ["O", 0.9939, 0.4013, 0.8334], ["O", 0.8639, 0.2558, 0.2333], ["O", 0.0512, 0.129, 0.2554], ["Ga", 0.6626, 0.9975, 0.5019], ["O", 0.975, 0.4231, 0.3132], ["O", 0.5773, 0.4482, 0.6002], ["O", 0.6424, 0.6917, 0.5811], ["Ga", 0.7976, 0.2226, 0.5985], ["Ga", 0.5122, 0.5233, 0.5455], ["O", 0.02, 0.1408, 0.8358], ["O", 0.8514, 0.9166, 0.5828], ["O", 0.9351, 0.3053, 0.4172], ["Ga", 0.9228, 0.3339, 0.4884], ["Ti", 0.9076, 0.2154, 0.8433], ["O", 0.8044, 0.1757, 0.9042], ["Ga", 0.9972, 0.7169, 0.7941], ["Ga", 0.3405, 0.3977, 0.7794], ["Ga", 0.521, 0.2659, 0.5881], ["O", 0.6838, 0.9871, 0.6774], ["Ti", 0.6314, 0.6957, 0.7406], ["Ga", 0.2025, 0.7896, 0.6686], ["O", 0.9354, 0.1896, 0.6273], ["O", 0.7875, 0.5207, 0.6812], ["O", 0.335, 0.0868, 0.4481], ["Ga", 0.2638, 0.0821, 0.6423], ["Ti", 0.3464, 0.591, 0.6987], ["O", 0.7812, 0.1358, 0.7859], ["O", 0.0418, 0.8942, 0.7878], ["O", 0.9113, 0.1411, 0.3301], ["Ti", 0.6741, 0.8484, 0.6224], ["H", 0.5553, 0.9907, 0.226], ["H", 0.2512, 0.5061, 0.2456], ["H", 0.6499, 0.6667, 0.2447], ["H", 0.6617, 0.4777, 0.2694], ["H", 0.8921, 0.5181, 0.8522], ["H", 0.5681, 0.3208, 0.9084], ["H", 0.7628, 0.2338, 0.9116], ["H", 0.243, 0.7842, 0.8249]]}, "definitions": "The barrier for holes is the channel's valence edge less the insulator's, and that for electrons is the insulator's conduction edge less the channel's. By our own rule, the glass's valence edge passes over one filled level for every 20 anions, which in oxides usually puts it 0.2 to 0.7 eV under the highest, and with nitrogen can put it further. Its conduction edge passes over up to as many empty levels that are spread over fewer than ten atoms.", "run_times": ["r²SCAN and HSE06 on the channel in our DFT code, 2 runs (3 to 12 atoms): 22 to 28 s each on 16 vCPUs (AMD EPYC, Intel Xeon).", "melt, quench and vibrations of the glass with PET-MAD, 6 runs (110 atoms): 2,395 to 4,242 s each on 4 vCPUs (AMD EPYC).", "r²SCAN relaxation of the glass in our DFT code, 6 runs (110 atoms): 220 to 949 s each on 16 vCPUs (AMD EPYC, Intel Xeon).", "levels of the glass in our DFT code, once with HSE06 and twice with dielectric-dependent PBE0, 6 runs (110 atoms): 337 to 811 s each on 16 vCPUs (AMD EPYC, Intel Xeon).", "melt and quench of the film with PET-MAD, 16 runs (133 atoms): 2,153 to 2,574 s each on 4 vCPUs (AMD EPYC).", "relaxation of the sheet on the film with PET-MAD and D3, 16 runs (169 atoms): 456 to 1,053 s each on 4 vCPUs (AMD EPYC).", "r²SCAN+rVV10 relaxation of the stack in our DFT code, 16 runs (169 atoms): 63 to 134 s each on 16 vCPUs (AMD EPYC, Intel Xeon)."]}